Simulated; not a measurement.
{"formula": "MgWO4", "space_group": "P2/c", "property": "relaxed structure and ground state", "method": {"name": "r²SCAN0", "program": "dft", "in_general": "The crystal is relaxed with density functional theory in a plane-wave PAW code, using r²SCAN0, a hybrid of r²SCAN with a quarter of exact exchange, with spin. DFT starts from a learned potential's guess (PET-MAD or PET-OMat) where that lies near the starting structure, and from the starting structure too where the guess goes far. A few collinear magnetic orders are tried wherever a moment survives, and the relaxation keeps the starting symmetry unless such an order lowers it. All this is at 0 K, for perfectly ordered crystals, without zero-point energy, spin–orbit coupling, a Hubbard U or long-range dispersion forces. Here r²SCAN relaxes each crystal first and searches its magnetic orders. r²SCAN0 then relaxes it again on a coarser k-mesh, and its energy is corrected to the usual mesh by the change that r²SCAN shows between the two. In HSE06, where we tested it, that leaves an error of about 2 meV per atom in an insulator, and up to 20 in a metal. Where both functionals give a crystal no moments and a gap of over 0.15 eV, and r²SCAN shows that the coarser mesh displaces its structure, that is corrected in the same way."}, "structure": {"cell": {"a": 4.659, "b": 5.645, "c": 4.892, "beta": 90.56}, "sites": [["Mg", "2e", 0, 0.1719, 0.25], ["W", "2f", 0.5, 0.6829, 0.25], ["O", "4g", 0.2437, 0.1232, 0.5999], ["O", "4g", 0.2847, 0.3928, 0.0629]], "relaxed_in": "r²SCAN0", "starting_structure": "a measured one from the Crystallography Open Database", "before_relaxation": {"space_group": "P2/c", "cell": {"a": 4.695, "b": 5.683, "c": 4.937, "beta": 90.93}, "sites": [["Mg", "2e", 0, 0.175, 0.25], ["W", "2f", 0.5, 0.6818, 0.25], ["O", "4g", 0.245, 0.123, 0.599], ["O", "4g", 0.28, 0.394, 0.065]]}}, "values": {"volume_Å3_per_atom": 10.72, "density_g_per_cm3": 7.02, "formation_energy_eV_per_atom": -2.61, "band_gap_eV": 6.07, "least_direct_gap_eV": 6.15, "magnetic_order": "none"}, "measured": ["Measured at an unlisted temperature: a = 4.695 Å, b = 5.683 Å, c = 4.937 Å and β = 90.93° (Zeitschrift für Kristallographie 207, 193, 1993; COD 9013903). The relaxed volume is 2.3% smaller. In the measured cell, the relaxed fractional coordinates put every atom within 0.03 Å of its measured place."], "notes_on_the_results": {"notes": ["Relaxed MgWO₄: space group P2/c, 12 atoms in the primitive cell, 10.72 Å³ per atom, 7.02 g/cm³", "Neighbours: Mg has 6 O (2 at 2.04, 2 at 2.06 and 2 at 2.15 Å) [MgO₆ octahedron, angles 78 to 105°]. W has 6 O (2 at 1.77, 2 at 1.89 and 2 at 2.12 Å) [WO₆ octahedron, uneven bonds, angles 74 to 104°]. O1 has 1 W at 1.77 Å and 2 Mg at 2.06 and 2.15 Å. O2 has 2 W at 1.89 and 2.12 Å and 1 Mg at 2.04 Å. The shortest Mg–Mg distance is 3.12 Å, W–W 3.20 Å and Mg–W 3.46 Å.", "Formation energy: −2.610 eV per atom, from hcp Mg (space group P6_3/mmc), bcc W (space group Im-3m) and O₂ molecules.", "Magnetism: no moments.", "r²SCAN had relaxed the crystal to 10.93 Å³ per atom.", "Band gap (r²SCAN0): 6.07 eV, indirect, from a point near k = (0.3, 0, −0.3) to the zone-boundary point k = (0, 0.5, 0). The least direct gap is 6.15 eV, at the zone-boundary point k = (0, 0.5, 0). On this structure r²SCAN's gap is 3.93 eV, from the zone-boundary point k = (0.5, 0, 0) to the zone-boundary point k = (0, 0.5, 0), and its least direct gap is 4.02 eV. Here k is in the reciprocal axes of the conventional cell."]}, "run_times": {"this_calculation": ["r²SCAN single point, 4 runs (12 atoms): from 2 s (36 k-points) to 16 s (72 k-points, spin-polarised) on 4 vCPUs (Intel Xeon), summing to 39 s.", "r²SCAN relaxation (12 atoms, 72 k-points, 6 steps): 22 s on 4 vCPUs (Intel Xeon).", "r²SCAN0 relaxation (12 atoms, 36 k-points, 6 steps): 2.3 min on 16 vCPUs (Intel Xeon).", "r²SCAN single point with band energies (12 atoms, 72 k-points, bands at 163 k-points): 8 s on 16 vCPUs (Intel Xeon).", "r²SCAN single point with band energies, 2 runs (12 atoms, 72 k-points): 4 s (bands at 10 k-points) and 5 s (bands at 30 k-points) on 4 vCPUs (Intel Xeon).", "r²SCAN0 single point with band energies (12 atoms, 48 k-points, bands at 4 k-points): 25 s on 16 vCPUs (Intel Xeon).", "Together these used 51 vCPU-minutes."]}}